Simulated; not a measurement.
{"formula": "PuPtIn", "space_group": "P-62m", "property": "relaxed structure and formation energy", "method": {"name": "r²SCAN", "program": "dft", "known_error": "On compounds of Pa to Cm in our tests, with or without rVV10, it missed over 50 measured formation enthalpies by 0.07 to 0.08 eV per atom and 147 volumes by 2.2% on average."}, "notes": ["A learned potential took the relaxation's first steps, and DFT finished it. No distortion of lower symmetry was looked for, except any that an order of spins or orbitals brings, so the crystal may be unstable against one.", "The values with spin–orbit coupling rest on a further run, with no atom moved and the spins started along c. All the others leave it out. With Pa to Cm we haven't tested the coupling's effect on the formation energy against measurement, and it can differ much between functionals and between programs.", "The hull is built from a list of measured and predicted phases of these elements, in the same method. Most of those were relaxed by a learned potential and then loosely by DFT, which in a few left the potential's cell as it was.", "In our tests the cohesive energies of 22 transition metals missed by 0.4 eV per atom on average, and a compound carries its elements' errors in proportion.", "In our tests the cohesive energies of Th to Cm missed by up to 1 eV per atom.", "The density takes Pu's mass number as 244.", "The states at the Fermi level are averaged over about 0.1 eV.", "A label such as Pt1 counts that element's sites, in the structure's order.", "Our list of phases has no other structure of this formula, so none was compared.", "A partly filled 5f shell has several states in r²SCAN, and a calculation can end in one that is up to 0.1 eV per atom above the lowest, with another gap and another ranking of the magnetic orders. In our tests, r²SCAN's volumes for metals with moments on plutonium ran from 6% too small to 10% too large.", "The moments on plutonium are the spins alone, without the orbital moment, which opposes the spin and is usually as large or larger. The real moments on plutonium, and their order, may be quite different, and in many such metals they vanish. With five 5f electrons plutonium's real moment is about 1 μB at most, and with six it is zero, so a larger spin here doesn't mean a larger real moment.", "Plutonium has no stable isotope, so this crystal is radioactive.", "DFT can miss strong correlation in the 5f bands of plutonium, so the real states at the Fermi level may be quite different.", "r²SCAN can give a metal moments that are too large, or that the real one lacks, and can choose the wrong order."], "caution": "Some of these results are doubtful; see the notes after them.", "values": {"formation_energy_eV_per_atom": -0.922, "energy_above_hull_meV_per_atom": 0, "cohesive_energy_eV_per_atom": 4.7, "band_gap_eV": 0.0, "states_at_fermi_level_per_eV_per_atom": 0.96, "unenhanced_sommerfeld_coefficient_mJ_per_K2_per_mol_of_atoms": 2.27, "density_g_per_cm3": 13.66, "volume_Å3_per_atom": 22.45, "magnetic_order": "antiferromagnetic", "kind_of_order_is_decided_in_this_method": false, "net_moment_μB_per_formula_unit": 0.0, "formation_energy_with_spin_orbit_eV_per_atom": -0.903, "band_gap_with_spin_orbit_eV": 0.0, "states_at_fermi_level_with_spin_orbit_per_eV_per_atom": 1.0, "dimensions_of_bonding": 3, "is_polar": false, "nearest_neighbours_Å": {"Pt–In": 2.78, "Pu–Pt": 3.05}, "neighbours": {"Pu": "5 Pt (4 at 3.05 and 1 at 3.16 Å) and 6 In (2 at 3.24 and 4 at 3.41 Å)", "Pt1": "6 In at 2.78 Å and 3 Pu at 3.16 Å", "Pt2": "3 In at 2.90 Å and 6 Pu at 3.05 Å", "In": "4 Pt (2 at 2.78 and 2 at 2.90 Å), 6 Pu (2 at 3.24 and 4 at 3.41 Å) and 2 In at 3.33 Å"}, "shortest_distances_of_other_pairs_Å": {"Pu–Pu": 3.98}, "lowest_mixture_of_other_formulas": [{"formula": "Pu2Pt2In", "space_group": "P4/mbm", "share_of_atoms": 0.741, "formation_energy_eV_per_atom": -0.974, "structure_is_from": "the Materials Project"}, {"formula": "PuPtIn5", "space_group": "P4/mmm", "share_of_atoms": 0.259, "formation_energy_eV_per_atom": -0.541, "structure_is_from": "Alexandria"}], "energy_above_that_mixture_meV_per_atom": -60}, "structure": {"cell": {"a": 7.629, "c": 4.008}, "sites": [["Pu", "3f", 0.4137, 0, 0], ["Pt", "1a", 0, 0, 0], ["Pt", "2d", "1/3", "2/3", 0.5], ["In", "3g", 0.7482, 0, 0.5]], "relaxed_in": "r²SCAN", "before_relaxation": {"source": "a calculated one from the Open Quantum Materials Database", "space_group": "P-62m", "cell": {"a": 7.566, "c": 4.086}, "sites": [["Pu", "3f", 0.4122, 0, 0], ["Pt", "1a", 0, 0, 0], ["Pt", "2d", "1/3", "2/3", 0.5], ["In", "3g", 0.7477, 0, 0.5]]}}, "notes_on_the_results": {"notes": ["The formation energy is relative to distorted δ-Pu (not its usual form, antiferromagnetic in r²SCAN, unlike the real metal), fcc Pt and tetragonal In.", "The relaxed crystal is itself among the listed phases, one built by analogy with a form of UPtIn.", "The magnetic order is undecided, since the lowest states are too close to rank with confidence.", "In its magnetic order, a distortion shifts atoms by up to 0.01 Å, which is averaged out in the structure that is given."]}, "run_times": {"relaxation_and_ground_state": ["The learned potential PET-OMat, first guess at the structure, which DFT may not use (9 atoms): 10 s on 4 vCPUs (AMD EPYC).", "r²SCAN single point, 7 runs (9 atoms, spin-polarised): from 79 s (54 k-points) to 3.7 min (588 k-points) on 4 vCPUs (Intel Xeon), summing to 15 min.", "r²SCAN single point, 11 runs (spin-polarised): from 32 s (18 atoms, 5×5×5 k-mesh, light settings) to 13 min (18 atoms, 294 k-points) on 16 vCPUs, summing to 37 min.", "r²SCAN relaxation, 4 runs (spin-polarised): from 1.7 min (9 atoms, 225 k-points, 6 steps) to 8.0 min (18 atoms, 5×5×5 k-mesh, 5 steps) on 16 vCPUs (Intel Xeon), summing to 16 min.", "r²SCAN single point with band energies (18 atoms, 294 k-points, bands at 108 k-points, spin-polarised): 28 min on 16 vCPUs (Intel Xeon).", "r²SCAN single point with density of states (18 atoms, 48 k-points, 384-point k-mesh for the density of states, spin-polarised): 7.5 min on 16 vCPUs (Intel Xeon).", "r²SCAN+SOC single point with density of states (18 atoms, 48 k-points, 384-point k-mesh for the density of states): 28 min on 16 vCPUs (Intel Xeon).", "Together these used 32 vCPU-hours."]}}